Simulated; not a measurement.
{"formula": "C14H20CuN4O12Zn", "space_group": "P-1", "property": "band gap and magnetic moments under pressure", "method": {"name": "r²SCAN+rVV10, from cells of slightly less and more volume with the shape and atoms relaxed, at 0 K", "program": "dft", "known_error": "In our tests of r²SCAN on nine mostly stiff crystals without moments, the gap's dE/d ln V was on average 1.0 eV from the measured one and its dE/dP 7 meV per GPa, though a soft crystal's error per GPa can be many times that, and those tests say nothing of a magnet's slopes."}, "notes": ["Its molecules, chains or layers are only weakly bound to one another, so the modulus, and any slope per GPa, is rough.", "The remaining notes are on the crystal's structure and ground state.", "r²SCAN binds monovalent Cu in oxides too weakly against divalent Cu and the metal, by about 0.1 eV for each Cu atom in our test against measurement. So it makes Cu₂O unstable against CuO and Cu, though the real one is stable.", "Without a U, the gap in r²SCAN+rVV10 of a compound with moments on an open d shell can be several times too narrow.", "r²SCAN+rVV10 can choose the wrong magnetic order, or give one to a crystal that really has none."], "caution": "The crystal's structure or ground state is in some doubt; see the notes after the results.", "values": {"gap_slope_with_pressure_meV_per_GPa": -172, "gap_slope_with_log_volume_eV": 3.68, "least_direct_gap_slope_with_log_volume_eV": 3.65, "log_moment_slope_with_log_volume": null, "hydrostatic_bulk_modulus_GPa": 21.4}, "structure": {"cell": {"a": 7.045, "b": 8.315, "c": 9.229, "alpha": 102.93, "beta": 105.85, "gamma": 108.4}, "sites": [["N", "2i", -0.005, 0.7505, 0.9555], ["N", "2i", 0.3148, 0.1204, 0.0401], ["H", "2i", -0.0056, 0.7068, 0.8427], ["H", "2i", 0.1284, 0.7522, 0.0353], ["H", "2i", 0.179, 0.3493, 0.9107], ["H", "2i", 0.2464, 0.5116, 0.099], ["H", "2i", 0.2698, 0.3685, 0.4343], ["H", "2i", 0.3233, 0.5516, 0.4033], ["H", "2i", 0.3333, 0.0908, 0.933], ["H", "2i", 0.4067, 0.0742, 0.1118], ["H", "2i", 0.4235, 0.3481, 0.2401], ["H", "2i", 0.5342, 0.3913, 0.0966], ["Cu", "1a", 0, 0, 0], ["Zn", "1g", 0, 0.5, 0.5], ["C", "2i", 0.1054, 0.8215, 0.4388], ["C", "2i", 0.1515, 0.986, 0.3973], ["C", "2i", 0.2054, 0.3695, 0.0368], ["C", "2i", 0.2575, 0.8635, 0.5987], ["C", "2i", 0.3434, 0.1263, 0.5329], ["C", "2i", 0.3866, 0.3172, 0.112], ["C", "2i", 0.4074, 0.0522, 0.6596], ["O", "2i", 0.0403, 0.3326, 0.6401], ["O", "2i", 0.0504, 0.0098, 0.2772], ["O", "2i", 0.2018, 0.4443, 0.392], ["O", "2i", 0.2505, 0.7497, 0.6682], ["O", "2i", 0.43, 0.2842, 0.5379], ["O", "2i", 0.4454, 0.8664, 0.2065]], "relaxed_in": "r²SCAN+rVV10", "starting_structure": "a measured one from the Crystallography Open Database"}, "ground_state": {"method": "r²SCAN+rVV10", "program": "dft", "energy_above_hull_meV_per_atom": 200, "band_gap_eV": 1.29, "magnetic_order": "ferromagnetic", "kind_of_order_is_decided_in_this_method": false}, "notes_on_the_results": {"notes": ["With 2% less and more volume (steps of 0.02 in ln V), and the shape and atoms relaxed, in the same magnetic order, the pressure changes by +0.45 and −0.40 GPa, which is a bulk modulus of 21.4 GPa. Each 1% of volume changes a by 0.53%, b by 0.37% and c by 0.21%, and the angles too.", "The r²SCAN+rVV10 gap changes by −74 meV when squeezed and by +73 meV when stretched, so dE/d ln V is 3.68 eV and dE/dP is −172.5 meV per GPa.", "The least direct gap changes by −72 meV when squeezed and by +74 meV when stretched, so its dE/d ln V is 3.65 eV and its dE/dP is −170.6 meV per GPa.", "The moments are too weak for a slope, at 0.023 μB per atom. From the squeezed cell to the stretched one, the integral of the spin density's size is 0.023, 0.023 and 0.023 μB per atom.", "The remaining notes are on the crystal's structure and ground state.", "The magnetic order is undecided, since the lowest states are too close to rank with confidence. The spins lie 7.0 Å or more apart and hardly couple, so they would be paramagnetic at all but the lowest temperatures."]}, "run_times": {"this_property": ["r²SCAN+rVV10 relaxation in a fixed cell, 11 runs (52 atoms, 96 k-points, spin-polarised): from 54 s (1 step) to 2.9 min (8 steps) on 16 vCPUs (AMD EPYC), summing to 22 min.", "r²SCAN+rVV10 single point with band energies, 3 runs (52 atoms, 96 k-points, spin-polarised): from 55 s (bands at 54 k-points) to 1.8 min (bands at 79 k-points) on 16 vCPUs (AMD EPYC), summing to 3.7 min.", "Together these used 6.9 vCPU-hours."]}}